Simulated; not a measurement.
{"formula": "K3YU2O9", "space_group": "P-3m1", "property": "orbital make-up of the electronic states", "method": {"name": "r²SCAN, with Löwdin's projections of the states", "program": "our DFT code", "known_error": "In our tests on 61 crystals, our DFT code and VASP agreed within 0.05 eV on a centre and 1 point on a share nine times in ten, but another choice of orbitals often changes a share by 10 to 60% of itself, and typically moves a centre by 0.1 eV, or by 0.3 for an early metal's d and 0.7 for a metal's p."}, "notes": ["Our DFT code projects the states on free atoms' orbitals, made orthogonal by Löwdin's method, and our own script averages over energy, so counts and shares are approximate.", "A shell's centre is the mean energy of the middle 80% of its filled states, over all its element's atoms, and its marks are the means around their 10% and 90% points. Its count includes its share of the bonds, so a formally empty shell has one too.", "What a shell has below the lowest energy that is counted, as in the 2s bands of N, O and F, is left out, so its count can be short.", "Energies are from the valence-band top, and states are counted down to −12 eV, or −17 for K 3p. A shell may have gaps between its marks, so its centre is a mean and needn't be a level. Weight in a distant band can pull a mark far out, and the centre too.", "In reality the 5f states of U are much changed by spin–orbit coupling and by correlation, which are left out, so their figures are only a rough guide.", "The shares of the highest filled and the lowest empty state are means over any states that are degenerate with them. Those within 0.3 eV can differ, since a flatter band nearby can outweigh that state.", "The rest of the states lies in shells that aren't named, such as most elements' outer s, or in no orbital, as between the atoms. Most metals' empty p shells aren't projected on, so their neighbours' counts and shares take in part of that weight.", "The d shells of Y and U are wide enough to take in part of the neighbours' states, so their weight in the filled states can be too high.", "The remaining notes are on the crystal's structure and ground state.", "Where empty 5f levels set the gap, that in r²SCAN can be far narrower than a hybrid functional's, and we haven't tested it against measurement.", "With spin–orbit coupling a gap in r²SCAN is usually too narrow, so it needn't be nearer the real one than the gap without."], "structure": {"cell": {"a": 6.06, "c": 7.424}, "sites": [["K", "1a", 0, 0, 0], ["K", "2d", "1/3", "2/3", 0.3388], ["Y", "1b", 0, 0, 0.5], ["U", "2d", "1/3", "2/3", 0.8315], ["O", "3e", 0.5, 0, 0], ["O", "6i", 0.1743, 0.8257, 0.677]], "relaxed_in": "r²SCAN", "starting_structure": "a calculated one from the Alexandria database"}, "values": {"filled_shells": {"K 3p": {"electrons_per_atom": 6.0, "centre_eV": -11.79, "lower_mark_eV": -11.9, "upper_mark_eV": -11.7}, "Y 4d": {"electrons_per_atom": 1.2, "centre_eV": -2.27, "lower_mark_eV": -3.7, "upper_mark_eV": -0.8}, "U 6d": {"electrons_per_atom": 1.8, "centre_eV": -2.95, "lower_mark_eV": -4.0, "upper_mark_eV": -2.0}, "U 5f": {"electrons_per_atom": 2.5, "centre_eV": -1.81, "lower_mark_eV": -2.7, "upper_mark_eV": -0.6}, "O 2p": {"electrons_per_atom": 4.7, "centre_eV": -1.79, "lower_mark_eV": -3.4, "upper_mark_eV": -0.4}}, "shares_within_0.3_eV_of_the_valence_band_top_percent": {"O 2p": 85, "U 5f": 7, "Y 4d": 1, "the rest": 7}, "shares_within_0.3_eV_of_the_conduction_band_bottom_percent": {"U 5f": 100}, "shares_of_the_highest_filled_state_percent": {"O 2p": 86, "U 5f": 7, "U 6d": 1, "the rest": 6}, "shares_of_the_lowest_empty_state_percent": {"U 5f": 100}}, "ground_state": {"method": "r²SCAN", "program": "our DFT code", "energy_above_hull_meV_per_atom": 9, "magnetic_order": "none"}, "notes_on_the_results": {"notes": ["The highest energy at which K 3p holds most of the states is −11.71 eV, and the next band begins 7.65 eV above that."]}, "run_times": {"this_property": ["Our DFT code, r²SCAN single point with density of states (15 atoms, 100 k-points, 968-point k-mesh for the density of states): 21 s on 16 vCPUs (Intel Xeon)."]}}